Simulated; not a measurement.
{"formula": "Ag5Au", "space_group": "P-62m", "property": "plasma frequency and Fermi velocity", "method": {"name": "r²SCAN", "program": "The DFT code and BoltzTraP2 26.3.1", "known_error": "In our tests on 28 metals, its plasma frequencies missed the measured ones by 13% in the median and were mostly too high, most of all in the magnets Fe and FeSn, at 1.7 and 2.6 times the measured."}, "notes": ["BoltzTraP2 interpolated the bands from 370 irreducible k-points. The sums over the Fermi surface are at 300 K, without spin–orbit coupling. The plasma frequency is Drude's, unscreened. All electrons are taken to have one mean free path λ, which isn't calculated. Correlations that make electrons heavier are left out."], "values": {"plasma_frequency_eV": 8.08, "rms_fermi_velocity_1e5_m_per_s": 12.9, "resistivity_times_mean_free_path_1e-16_ohm_m2": 9.91, "lowest_plasma_frequency_eV": 7.92, "highest_plasma_frequency_eV": 8.15, "resistivity_times_mean_free_path_along_best_axis_1e-16_ohm_m2": 9.65, "resistivity_times_mean_free_path_along_worst_axis_1e-16_ohm_m2": 10.5}, "structure": {"cell": {"a": 5.016, "c": 4.779}, "sites": [["Ag", "2c", "1/3", "2/3", 0], ["Ag", "3g", 0.3322, 0, 0.5], ["Au", "1a", 0, 0, 0]], "relaxed_in": "r²SCAN", "starting_structure": "a calculated one from the Alexandria database"}, "ground_state": {"method": "r²SCAN", "program": "dft", "energy_above_hull_meV_per_atom": 7, "magnetic_order": "none"}, "notes_on_the_results": {"notes": ["The plasma frequency is 8.15 eV in the ab plane and 7.92 along c, with a root mean square of 8.08. On their own k-mesh, these sums have 0.26 states per eV and atom at the Fermi level.", "The resistivity times λ is 9.65 × 10⁻¹⁶ Ω m² in the ab plane and 10.5 along c, with a harmonic mean of 9.91."]}, "run_times": {"this_property": ["r²SCAN single point with band energies, 4 runs (6 atoms, 8×8×8 k-mesh): from 18 s (bands at 72 k-points) to 40 s (bands at 320 k-points) on 4 vCPUs (AMD EPYC), summing to 2.0 min.", "r²SCAN single point with band energies (6 atoms, 8×8×8 k-mesh, bands at 370 k-points): 10 s on 16 vCPUs (AMD EPYC).", "BoltzTraP2, band interpolation and Boltzmann transport, 3 runs (6 atoms, 5 bands): from 8 s (370 irreducible k-points) to 10 s (72 irreducible k-points) on 4 vCPUs (AMD EPYC), summing to 27 s.", "Together these used 13 vCPU-minutes."]}}